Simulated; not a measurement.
{"formula": "YFe4Ga8", "space_group": "I4/mmm", "property": "relaxed structure and formation energy", "method": {"name": "r²SCAN", "program": "dft", "known_error": "On magnetic metals in our tests, it missed measured formation enthalpies by 0.08 eV per atom and volumes by 2% on average. Its competing phases and elements may have used any of our builds. Put on one zero, their energies agreed within 0.13 meV per atom in nine of ten, but about one magnetic run in fifty ended in another state."}, "notes": ["A learned potential took the relaxation's first steps, and DFT finished it. No distortion of lower symmetry was looked for, except any that an order of spins or orbitals brings, so the crystal may be unstable against one.", "The hull is built from a list of measured and predicted phases of these elements, in the same method. Most of those were relaxed by a learned potential and then loosely by DFT, which in a few left the potential's cell as it was.", "In our tests the cohesive energies of 22 transition metals missed by 0.4 eV per atom on average, and a compound carries its elements' errors in proportion.", "The states at the Fermi level are averaged over about 0.1 eV.", "A label such as Ga1 counts that element's sites, in the structure's order.", "The formation energy is relative to hcp Y (ferromagnetic in r²SCAN, unlike the real metal; the moments lower that metal by about 40 meV per Y atom), ferromagnetic bcc Fe and α-Ga.", "Our list of phases has no other structure of this formula, so none was compared.", "r²SCAN puts the magnetic metals Cr, Fe and Co too low in energy beside many of their compounds, so one that has been made can seem unstable, most of all where that element is among its competing phases. In our tests, the formation energies of CoSb, Co₂P, Zr₂Co, HfCo₂, FeGe, FeSi and Cr₃Si lay about 0.1 to 0.2 eV per atom above measured ones, but those of Pt's alloys with Cr or Fe (CrPt₃, FePt, FePt₃ and Fe₃Pt) lay about as far below.", "r²SCAN can give a metal moments that are too large, or that the real one lacks, and can choose the wrong order."], "caution": "Some of these results are doubtful; see the notes after them.", "structure": {"cell": {"a": 8.715, "c": 5.065}, "sites": [["Y", "2a", 0, 0, 0], ["Fe", "8f", 0.25, 0.25, 0.25], ["Ga", "8i", 0.3411, 0, 0], ["Ga", "8j", 0.2733, 0.5, 0]], "relaxed_in": "r²SCAN", "before_relaxation": {"source": "a calculated one from the Alexandria database", "space_group": "I4/mmm", "cell": {"a": 8.706, "c": 5.069}, "sites": [["Y", "2a", 0, 0, 0], ["Fe", "8f", 0.25, 0.25, 0.25], ["Ga", "8i", 0.3395, 0, 0], ["Ga", "8j", 0.2782, 0.5, 0]]}}, "values": {"formation_energy_eV_per_atom": -0.245, "energy_above_hull_meV_per_atom": 21, "cohesive_energy_eV_per_atom": 3.74, "band_gap_eV": 0.0, "states_at_fermi_level_per_eV_per_atom": 0.4, "unenhanced_sommerfeld_coefficient_mJ_per_K2_per_mol_of_atoms": 0.95, "density_g_per_cm3": 7.51, "volume_Å3_per_atom": 14.79, "magnetic_order": "antiferromagnetic", "kind_of_order_is_decided_in_this_method": false, "net_moment_μB_per_formula_unit": 0.0, "dimensions_of_bonding": 3, "is_polar": false, "nearest_neighbours_Å": {"Fe–Ga": 2.53, "Y–Ga": 2.97}, "neighbours": {"Y": "12 Ga (4 at 2.97 and 8 at 3.21 Å) and 8 Fe at 3.33 Å", "Fe": "8 Ga (4 at 2.53 and 4 at 2.64 Å), 2 Fe at 2.53 Å and 2 Y at 3.33 Å [icosahedron]", "Ga1": "4 Fe at 2.64 Å, 9 Ga (5 at 2.72 to 2.77 and 4 at 3.20 Å) and 1 Y at 2.97 Å", "Ga2": "4 Fe at 2.53 Å, 6 Ga (2 at 2.72, 2 at 2.75 and 2 at 2.79 Å) and 2 Y at 3.21 Å [distorted icosahedron]"}, "lowest_mixture_of_other_formulas": [{"formula": "YFe5Ga7", "space_group": "Imm2", "share_of_atoms": 0.6, "formation_energy_eV_per_atom": -0.271, "structure_is_from": "Alexandria"}, {"formula": "FeGa3", "space_group": "P4_2/mnm", "share_of_atoms": 0.308, "formation_energy_eV_per_atom": -0.103, "structure_is_from": "the Materials Project"}, {"formula": "YGa2", "space_group": "P6/mmm", "share_of_atoms": 0.092, "formation_energy_eV_per_atom": -0.773, "structure_is_from": "the Materials Project"}], "energy_above_that_mixture_meV_per_atom": 21}, "notes_on_the_results": {"notes": ["The relaxed crystal is itself among the listed phases, one built by analogy with a form of YFe₄Al₈.", "The magnetic order is undecided, since the lowest states are too close to rank with confidence.", "In its magnetic order, a distortion strains the crystal by up to 0.6% and shifts atoms by up to 0.04 Å, which is averaged out in the structure that is given."]}, "run_times": {"relaxation_and_ground_state": ["The learned potential PET-OMat, first guess at the structure, which DFT may not use (13 atoms): 7 s on 4 vCPUs (AMD EPYC).", "r²SCAN single point, 7 runs (13 atoms): from 8 s (160 k-points, light settings) to 20 s (160 k-points, spin-polarised, light settings) on 4 vCPUs (AMD EPYC), summing to 97 s.", "r²SCAN single point, 14 runs (spin-polarised): from 10 s (13 atoms, 160 k-points, light settings) to 69 s (26 atoms, 250 k-points) on 16 vCPUs (AMD EPYC), summing to 5.4 min.", "r²SCAN relaxation, 3 runs (spin-polarised, 6 steps): from 16 s (13 atoms, 180 k-points) to 49 s (26 atoms, 90 k-points) on 16 vCPUs (AMD EPYC), summing to 1.8 min.", "r²SCAN single point with band energies (26 atoms, 250 k-points, bands at 116 k-points, spin-polarised): 1.8 min on 16 vCPUs (AMD EPYC).", "Together these used 2.5 vCPU-hours."]}}